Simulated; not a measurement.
{"formula": "RbCdCl3", "space_group": "Pnma", "property": "dielectric response", "method": {"name": "r²SCAN perturbation theory for the field, and r²SCAN+rVV10 finite displacements for the vibrations, at 0 K", "program": "dft", "known_error": "In our tests against measurements, in r²SCAN, electronic permittivities of main-group and closed-shell compounds were typically 4% too high (65 crystals), and static ones under 20 were 4% off (85, mostly measured at room temperature)."}, "notes": ["The indices and the reflectance, at normal incidence, hold well below the gap and above the vibrations, and the polarisability is by Clausius and Mossotti's relation. A single permittivity is a mean over directions, and the single index and the reflectance follow from the mean electronic permittivity. The principal indices are listed lowest first, and the birefringence is their spread.", "Tensors have x along a and y in the plane of a and b, and a Born tensor is that of the atom at its site's listed position, with a row for each direction of the field. An element's sites are numbered in the structure's order.", "The listed frequencies are harmonic, at Γ and transverse, with each degenerate set given once. Stability away from Γ wasn't calculated.", "The remaining notes are on the crystal's structure and ground state.", "The gap of a halide in r²SCAN+rVV10 is typically 25 to 35% too narrow, by our tests."], "caution": "The crystal's structure or ground state is in some doubt; see the notes after the results.", "values": {"static_permittivity": 6.57, "electronic_permittivity": 2.98, "ionic_permittivity": 3.6, "refractive_index": 1.73, "principal_refractive_indices": [1.711, 1.712, 1.753], "birefringence": 0.042, "reflectance_below_the_gap": 0.071, "electronic_polarisability_Å3_per_formula_unit": 12.6, "static_permittivity_tensor": [[6.61, 0, 0], [0, 7.57, 0], [0, 0, 5.53]], "electronic_permittivity_tensor": [[2.93, 0, 0], [0, 3.07, 0], [0, 0, 2.93]], "born_charges_e": [{"site": "Rb", "mean": 1.26, "tensor": [[1.32, 0, -0.04], [0, 1.11, 0], [0.1, 0, 1.34]]}, {"site": "Cd", "mean": 2.29, "tensor": [[2.12, 0, 0.22], [0, 2.69, 0], [0.24, 0, 2.08]]}, {"site": "Cl1", "mean": -1.13, "tensor": [[-1.1, 0, -0.15], [0, -0.95, 0], [-0.17, 0, -1.35]]}, {"site": "Cl2", "mean": -1.22, "tensor": [[-1.13, 0, -0.23], [0, -1.56, 0], [-0.19, 0, -0.97]]}, {"site": "Cl3", "mean": -1.2, "tensor": [[-1.21, 0, -0.15], [0, -1.3, 0], [-0.13, 0, -1.1]]}], "infrared_active_frequencies_cm-1": [32, 52, 55, 62, 69, 73, 92, 115, 120, 123, 131, 141, 143, 163, 163, 174, 180, 181, 215, 227, 239, 250], "permittivity_that_each_adds": [0.04, 0.06, 0.05, 0.17, 0.12, 0.11, 0.07, 0.8, 0.24, 0.05, 0.11, 0.02, 0.64, 0.54, 0.0, 0.0, 0.19, 0.17, 0.16, 0.0, 0.06, 0.01], "other_optical_frequencies_cm-1": [33, 41, 46, 47, 53, 57, 59, 72, 73, 76, 79, 85, 96, 103, 110, 112, 112, 114, 121, 124, 129, 130, 150, 152, 163, 166, 175, 185, 186, 195, 199, 219, 221, 247, 258], "highest_polar_longitudinal_frequency_cm-1": 258}, "measured": ["Measured: refractive index 1.736 (powder, at 589 nm, greatest principal value, grain immersion in white light).", "Measured: refractive index 1.694 (powder, at 589 nm, least principal value, grain immersion in white light)."], "structure": {"cell": {"a": 8.882, "b": 4.017, "c": 14.893}, "sites": [["Rb", "4c", 0.0745, 0.25, 0.1736], ["Cd", "4c", 0.334, 0.25, 0.9434], ["Cl", "4c", 0.2125, 0.25, 0.7909], ["Cl", "4c", 0.331, 0.25, 0.5043], ["Cl", "4c", 0.4737, 0.25, 0.1012]], "relaxed_in": "r²SCAN+rVV10", "starting_structure": "a measured one from the Crystallography Open Database"}, "ground_state": {"method": "r²SCAN+rVV10", "program": "dft", "energy_above_hull_meV_per_atom": 0, "magnetic_order": "none"}, "notes_on_the_results": {"notes": ["Of the 3.60 that the ions add to the mean permittivity, 0.80 comes from the vibration at 115 cm⁻¹ (kinetic energy 82% Cl), 0.64 from that at 143 cm⁻¹ (74% Cl, 15% Rb and 11% Cd) and 0.54 from that at 163 cm⁻¹ (81% Cl and 19% Cd). The lowest vibration that adds 0.1 or more is at 62 cm⁻¹ (43% Rb, 31% Cl and 26% Cd), and adds 0.17. The polar vibrations' mean frequency, weighted by what each adds and taken over inverse squares, is 110 cm⁻¹. That leaves out those under 52 cm⁻¹, which together add only 0.04.", "The lowest optical vibration's kinetic energy is 56% Cd and 36% Cl, and the highest one's 79% Cl and 20% Cd.", "The structure's symmetry forbids piezoelectricity.", "The remaining notes are on the crystal's structure and ground state.", "Learned potentials relaxed some other structures of this formula and put them higher, and DFT didn't calculate them, so one may still be lower."]}, "run_times": {"this_property": ["r²SCAN+rVV10 finite-difference Γ-point phonons with their ground state (20 atoms, 20 k-points): 56 s on 16 vCPUs (AMD EPYC).", "r²SCAN DFPT permittivity and Born charges with their ground state (20 atoms, 20 k-points, further k-points of its own for the field's response): 18 s on 16 vCPUs (AMD EPYC).", "Together these used 20 vCPU-minutes."]}}